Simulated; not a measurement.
{"formula": "Y3CrPd12", "space_group": "P4/mmm", "property": "orbital make-up of the electronic states", "method": {"name": "r²SCAN, with Löwdin's projections of the states", "program": "our DFT code", "known_error": "In our tests on 61 crystals, our DFT code and VASP agreed within 0.05 eV on a centre and 1 point on a share nine times in ten, but another choice of orbitals often changes a share by 10 to 60% of itself, and typically moves a centre by 0.1 eV, or by 0.3 for an early metal's d and 0.7 for a metal's p."}, "notes": ["Our DFT code projects the states on free atoms' orbitals, made orthogonal by Löwdin's method, and our own script averages over energy, so counts and shares are approximate.", "A shell's centre is the mean energy of the middle 80% of its filled states, over all its element's atoms, and its marks are the means around their 10% and 90% points. Its count includes its share of the bonds, so a formally empty shell has one too.", "Energies are from the Fermi level, and states are counted down to −12 eV, or −17 for Y 4d and Cr 3d. A shell may have gaps between its marks, so its centre is a mean and needn't be a level. Weight in a distant band can pull a mark far out, and the centre too.", "Densities of states are of both spins, and are converged to about 5%, except beside narrow peaks and in dips. Those at the Fermi level are averaged over about 0.1 eV, so beside a steep edge they take in its tail.", "The rest of the states lies in shells that aren't named, such as most elements' outer s, or in no orbital, as between the atoms. Most metals' empty p shells aren't projected on, so their neighbours' counts and shares take in part of that weight.", "The d shell of Y is wide enough to take in part of the neighbours' states, so its weight in the filled states and at the Fermi level can be too high.", "The remaining notes are on the crystal's structure and ground state.", "r²SCAN puts the magnetic metals Cr, Fe and Co too low in energy beside many of their compounds, so one that has been made can seem unstable, most of all where that element is among its competing phases.", "r²SCAN can give a metal moments that are too large, or that the real one lacks, and can choose the wrong order."], "structure": {"cell": {"a": 4.059, "c": 16.114}, "sites": [["Y", "1a", 0, 0, 0], ["Y", "2g", 0, 0, 0.2559], ["Cr", "1b", 0, 0, 0.5], ["Pd", "1c", 0.5, 0.5, 0], ["Pd", "1d", 0.5, 0.5, 0.5], ["Pd", "2h", 0.5, 0.5, 0.2568], ["Pd", "4i", 0, 0.5, 0.1282], ["Pd", "4i", 0, 0.5, 0.385]], "relaxed_in": "r²SCAN", "starting_structure": "a calculated one from the Alexandria database"}, "values": {"filled_shells": {"Y 4d": {"electrons_per_atom": 2.0, "centre_eV": -2.85, "lower_mark_eV": -4.4, "upper_mark_eV": -0.7}, "Cr 3d": {"electrons_per_atom": 4.8, "centre_eV": -1.73, "lower_mark_eV": -4.1, "upper_mark_eV": -0.3}, "Pd 4d": {"electrons_per_atom": 9.4, "centre_eV": -2.61, "lower_mark_eV": -4.2, "upper_mark_eV": -0.9}}, "states_at_the_fermi_level_per_eV_per_atom": 0.58, "mean_states_per_eV_per_atom_in_ranges_from_the_fermi_level": {"−1.5 to 0 eV": 1.15, "−0.3 to 0 eV": 0.83, "0 to 0.3 eV": 0.38, "0 to 1.5 eV": 0.23}, "shares_at_the_fermi_level_percent": {"Pd 4d": 59, "Cr 3d": 15, "Y 4d": 9, "the rest": 17}, "states_at_the_fermi_level_per_eV_per_atom_of_its_element": {"Y 4d": 0.29, "Cr 3d": 1.38, "Pd 4d": 0.45}}, "ground_state": {"method": "r²SCAN", "program": "our DFT code", "energy_above_hull_meV_per_atom": 17, "magnetic_order": "antiferromagnetic"}, "notes_on_the_results": {"notes": ["Within 1.5 eV of the Fermi level the density of states, per eV and atom and averaged over about 0.1 eV, is highest (1.87) at the lower end of that range. Within 1.5 eV of the Fermi level it is lowest (0.084) at the upper end of that range."]}, "run_times": {"this_property": ["Our DFT code, r²SCAN single point with density of states (32 atoms, 7×7×7 k-mesh, 12×12×12 k-mesh for the density of states, spin-polarised): 8.8 min on 16 vCPUs (AMD EPYC)."]}}